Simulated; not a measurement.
{"formula": "TlLuTe2", "space_group": "R-3m", "property": "point defect", "of": {"defect": "Lu on Tl's site"}, "method": {"name": "r²SCAN+rVV10 supercell at one k-point, searched from several starting structures in PBEsol, corrected for its size, and set against HSE06's band edges", "program": "VASP 6.6.1, with our DFT code for the band edges and the permittivity, and pydefect 0.10.1 for the correction"}, "notes": ["Charges from +2 to 0 were calculated, in a supercell of 48 atoms whose images lie 12.1 Å apart. There, at one mean-value k-point, away from Γ, VASP relaxed nine defect structures with PBEsol, and then, with r²SCAN+rVV10, the best at each charge that the defect held. A relaxation stops, often at its first step in the second functional, once it is predicted to gain under 4 meV more in the first or 8 meV in the second, and that gain is counted. One that runs out of steps may have up to 50 meV left. The size correction (after Kumagai and Oba) uses a static permittivity of 19 to 23 by axis.", "Only the nearest neighbours are listed, so longer bonds may be left out.", "The remaining notes are on the crystal's structure and ground state.", "Without spin–orbit coupling, a narrow gap in r²SCAN+rVV10 of a compound of Sb, Te, Hg or Tl can be too wide as well as too narrow.", "With spin–orbit coupling a gap in r²SCAN+rVV10 is usually too narrow, so it needn't be nearer the real one than the gap without."], "caution": "Some of these results are doubtful; see the notes after them.", "structure": {"cell": {"a": 4.336, "c": 24.289}, "sites": [["Tl", "3a", 0, 0, 0], ["Lu", "3b", 0, 0, 0.5], ["Te", "6c", 0, 0, 0.2369]], "relaxed_in": "r²SCAN+rVV10", "starting_structure": "a calculated one from the Materials Project"}, "values": {"host_band_gap_eV": 0.96, "stable_charges": [2, 1, 0], "further_charges_may_be_stable": true, "transition_levels": [{"charges": "+2/+1", "above_valence_band_eV": 0.91, "below_conduction_band_eV": 0.06, "kind": "shallow donor"}, {"charges": "+1/0", "above_valence_band_eV": 0.95, "below_conduction_band_eV": 0.01, "kind": "shallow donor"}], "formation_energy_with_fermi_level_at_valence_band_top_eV": {"+2": 0.98, "+1": 1.88, "0": 2.83}, "formation_energy_with_fermi_level_in_mid_gap_eV": 1.94, "growth_for_these_energies": {"favours_the_defect": "most", "chemical_potentials_from_elements_at_0_K_eV": {"Lu": -1.65, "Tl": 0.0}, "in_equilibrium_with": ["elemental Tl", "solid Lu₂Te₃ from the Materials Project"]}, "opposite_growth": {"chemical_potentials_from_elements_at_0_K_eV": {"Lu": -4.04, "Tl": -0.52}, "in_equilibrium_with": ["solid TlTe from the Materials Project"], "adds_to_formation_energy_eV": 1.87}}, "ground_state": {"method": "r²SCAN+rVV10", "program": "our DFT code", "energy_above_hull_meV_per_atom": 0, "magnetic_order": "none"}, "notes_on_the_results": {"notes": ["Aligned by the mean electrostatic potential, HSE06's valence-band top lies 0.07 eV below r²SCAN+rVV10's, and its conduction-band bottom 0.16 eV above r²SCAN+rVV10's, whose gap is 0.73 eV with the supercell's settings. These values leave out spin–orbit coupling, which narrows the ground state's gap by 0.14 eV. Unless it is said below, a deep level stays put while those edges move, so its depth changes by that edge's shift.", "The level (+2/+1) is shallow: no deeper state of its electron was found by a search that began in PBEsol, and a hydrogen-like model with a calculated band mass of 0.44 free-electron masses binds it by roughly 0.057 eV. The level (+1/0) is shallow: no deeper state of its electron was found by a search that began in PBEsol, and a hydrogen-like model with a calculated band mass of 0.44 free-electron masses binds it by roughly 0.014 eV.", "At a charge of +2, it has 6 Te at 3.16 Å, where Tl had 6 Te at 3.43 Å.", "No run was made at a negative charge, since the search stops where PBEsol shows no level of the defect's own for more electrons, so such a state isn't ruled out."], "on_the_method": {"known_error": "This sort of defect wasn't checked systematically, but donors' levels deeper than 0.1 eV were 0.4 eV from measured ones on average, and anion vacancies' 0.6 eV; formation energies were 0.5 eV off for Schottky and Frenkel pairs, nearly all in halides, and a like calculation of neutral oxygen vacancies was 0.8 eV off."}}, "run_times": {"this_property": ["Our DFT code, r²SCAN single point, 2 runs (4 atoms): 6 s (81 k-points) and 7 s (338 k-points) on 4 vCPUs.", "Our DFT code, r²SCAN single point with band energies, 2 runs (4 atoms, 196 k-points): 7 s (bands at 14 k-points) and 10 s (bands at 99 k-points) on 4 vCPUs.", "Our DFT code, HSE06 single point with band energies (4 atoms, 108 k-points, bands at 3 k-points): 43 s on 16 vCPUs (Intel Xeon).", "Our DFT code, r²SCAN single point with band energies (4 atoms, 196 k-points, bands at 4 k-points): 11 s on 4 vCPUs (Intel Xeon).", "Our DFT code, r²SCAN DFPT Γ-point phonons, permittivity and Born charges with their ground state (4 atoms, 108 k-points, 256-point k-mesh for the density and further k-points of its own for the field's response): 3.2 min on 4 vCPUs (Intel Xeon).", "pydefect, finite-size charge corrections, 6 runs: 2 to 3 s each on 4 vCPUs (AMD EPYC), summing to 13 s.", "Its runs, timed or not, include those on the perfect crystal, and any on an element, but not those behind its hull of competing phases."]}}